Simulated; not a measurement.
{"formula": "NiPS3", "space_group": "C2/m", "property": "a U for most anions' p and metals' d shells, and the gap", "method": {"name": "ACBN0, starting from the crystal as relaxed in r²SCAN+rVV10", "program": "Octopus 16.4; Quantum ESPRESSO 7.5", "run_in": "PBEsol+U by ACBN0", "as_run": ["Octopus calculated a U, less its J, for each shell below, from its own orbitals and occupations by ACBN0, self-consistently in PBEsol, starting from the ground state's magnetic order, without spin–orbit coupling and with no atom moved."], "by_quantity": ["band gap: PBEsol with ACBN0's U's"], "in_general": "ACBN0 gives most anions' p shells and most metals' filled or filling d shells a U, from their Hartree–Fock energy, self-consistently in PBEsol without spin–orbit coupling. Its orbitals aren't orthogonalised, which can change gaps by 1 eV. A magnet starts from its ground state's order, and its orbitals' states aren't searched. On 67 crystals, four magnetic, our tests missed measured gaps by 0.5 eV on average, and by up to 2.4. Octopus calculates the U's and the bands, and Quantum ESPRESSO checks the gap with the same U's. Our own scripts read the gaps from them."}, "notes": ["Octopus calculated a U, less its J, for each shell below, from its own orbitals and occupations by ACBN0, self-consistently in PBEsol, starting from the ground state's magnetic order, without spin–orbit coupling and with no atom moved.", "The band edges were sought on the k-mesh, and at the ground state's own edges and nearest valleys."], "values": {"band_gap_by_ACBN0_in_eV": 1.4, "mean_U_of_the_most_electronegative_anion's_p_shell_by_ACBN0_in_eV": 2.5}, "structure": {"cell": {"a": 5.806, "b": 10.053, "c": 6.628, "beta": 106.88}, "sites": [["Ni", "4g", 0, 0.1666, 0], ["P", "4i", 0.4424, 0, 0.8295], ["S", "4i", 0.2384, 0, 0.241], ["S", "8j", 0.2516, 0.3287, 0.2403]], "relaxed_in": "r²SCAN+rVV10", "starting_structure": "a calculated one from the Materials Project"}, "notes_on_the_results": {"notes": ["Hubbard U: Ni 3d 3.48, P 3p 0.99, S1 3p 2.50 and S2 3p 2.48 eV. No other shell gets one. A state counts towards a U by its share on that shell, so the U is smaller, often by half, where the shell's band mixes with another.", "Band gap: those U's give 1.40 eV (Quantum ESPRESSO, which checks it, gives 1.39 eV). In plain PBEsol, on the same structure, the gap is 0.56 eV.", "Moments in those shells, with the ground state's in atomic spheres after them: Ni 3d 1.19 (1.39) μB."]}, "run_times": {"this_calculation": ["Octopus, PBEsol ACBN0 self-consistent DFT+U ground state with a second run without U (20 atoms, 16 k-points, 34×40×60 real-space grid, spin-polarised): 2.4 h on 32 vCPUs (Intel Xeon)."]}}